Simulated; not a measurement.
{"material": "amorphous SiO₂/largely crystalline HfO₂ with an oxide layer of 75% Ce and 25% V", "family": "dipole layers between amorphous silica and largely crystalline hafnia", "design": {"dopant": "V", "codopant": "Ce", "share": 75}, "added_cations_1e14_per_cm2": {"Ce": 5.44, "V": 1.81}, "method": "Learned potentials made this structure. NEP89 quenched the two films, and PET-MAD relaxed them, and then, with every mass set to 25 u, melted the middle of the stack at 5000 K, held it at 3200 K for 4.5 ps, cooled it to 1400 K in 9 ps and then to 100 K, and relaxed it. r²SCAN at 500 eV (PAW, Γ point, dipole correction) then relaxed it for up to 12 steps, towards 0.12 eV/Å. Atoms tagged 0 stayed where the potentials put them, and those tagged 2 moved as one body. The undoped stacks' and crystalline oxides' values were calculated beforehand in the DFT code, with the same PAW files. A threshold shift is the vacuum step of a blank, which is the same stack with a layer of HfO₂, less this stack's.", "check_against_measurements": "This method missed its check: for six elements, differences between mean shifts were 0.32 V off, where 0.25 was allowed and predicting no change gives 0.44. That supports a large change's direction, and not its size. The other quantities are unchecked. No measured shift was compared for Ce. No measured shift was compared for V.", "limits": "There is no silicon channel, gate metal or fixed charge, and the layer was put at the interface by hand. The potentials have no explicit long-range electrostatics. PET-MAD's energies favour large dipoles more than r²SCAN's do, so it probably exaggerates differences between layers. The slab's free faces can set its gap. The melt's height is fixed by an assumed volume for each oxide, which the added thickness mostly repeats.", "note": "This is one small glass. Its step scatters from glass to glass by 0.6 to 1.2 V, depending on the layer, so only the mean of many is a prediction. A state's shares are as the DFT code divides it among the atoms, and another division would give other shares.", "zero_of_the_shifts": "The blank only adds HfO₂ to HfO₂, which should shift nothing, yet its vacuum step lies 0.26 ± 0.05 V from that of the stack with no layer, for an unknown cause. So the zero of these shifts is unsure by about that much, and those from the blank were mostly more negative than the measured ones.", "threshold_shift_of_all_cells_V": {"mean": -0.461, "standard_error": 0.061, "cells": 122, "mean_from_the_stack_with_no_layer": -0.198}, "r2SCAN": {"vacuum_step_hafnia_less_silica_eV": -1.369, "slab_gap_eV": 1.275, "highest_filled_state_shares": {"O": 0.94, "Si": 0.0, "Hf": 0.05, "Ce": 0.01, "V": 0.0}, "lowest_empty_state_shares": {"O": 0.04, "Si": 0.0, "Hf": 0.0, "Ce": 0.96, "V": 0.0}, "threshold_shift_V": 0.03, "largest_force_left_eV_per_angstrom": 1.175, "dopants": {"Ce": {"effective_coordination_number": 4.47, "oxygen_bond_angstrom": 2.189, "share_of_its_oxygens_on_Si": 0.52, "share_of_its_oxygens_on_Hf": 0.44}, "V": {"effective_coordination_number": 3.7, "oxygen_bond_angstrom": 1.733, "share_of_its_oxygens_on_Si": 0.11, "share_of_its_oxygens_on_Hf": 0.67}}, "Si_O_Si_bridges": 39, "oxygens_on_one_Si": 18, "O_O_bonds": 0}, "structure_from_the_learned_potentials": {"cell_angstrom": [10.5, 10.5, 30.0], "elements": "O Si O O O O Si O O O Si O O O Si O O Si O Si O Si O O O Si O Si Si O Si Si O O O O Si O O O O O Si O O O O O Si Si Si Si O O O O O O O O Si O O Si Si Si O O Si O Si O Hf O O O Hf Hf Hf O O O Hf Hf O O O Hf Hf O O Hf O O O O Hf O O Hf Hf Hf O O O O O O Hf O Hf O O O O O Hf O Hf Hf O Hf O Hf O O O O O O Hf O Hf O O O O O Hf Hf O O O O Ce V O O O O O O O O O O Ce Ce O Ce Ce V O O O O O Ce O", "tags": "1010111101100101101110101000101111011100001000010010101001000001011011002222222111221221121211111221122211222111212121212121212122112212121112111111111111111111111111111", "positions_angstrom": [[7.126, 9.593, 10.613], [9.276, 6.598, 8.967], [1.592, 2.595, 14.406], [2.996, 5.014, 5.25], [3.863, 0.569, 14.588], [3.373, 5.536, 14.252], [7.83, 1.322, 12.981], [2.338, 7.739, 13.161], [1.563, 6.036, 6.981], [6.766, 7.104, 11.565], [2.514, 6.153, 13.018], [9.256, 2.443, 7.534], [2.486, 1.594, 8.974], [5.992, 9.172, 13.112], [8.118, 1.306, 7.423], [8.644, 10.47, 13.254], [1.063, 5.462, 12.921], [5.619, 5.34, 8.521], [5.236, 0.816, 10.407], [4.094, 10.158, 10.566], [8.437, 5.224, 12.72], [3.418, 9.474, 7.504], [4.41, 8.155, 15.616], [8.483, 7.932, 8.448], [9.242, 0.545, 18.986], [4.455, 5.193, 5.953], [5.246, 6.572, 5.59], [1.819, 4.564, 6.317], [6.237, 8.625, 11.608], [4.248, 5.209, 7.611], [0.914, 2.594, 18.819], [1.803, 2.908, 9.796], [4.576, 5.561, 16.648], [1.315, 2.676, 11.333], [0.328, 7.123, 8.913], [8.962, 6.297, 10.5], [8.878, 9.016, 13.931], [3.052, 3.957, 9.901], [0.644, 3.569, 8.822], [4.739, 2.2, 7.667], [10.146, 8.079, 6.539], [4.772, 8.794, 6.928], [3.777, 4.649, 15.571], [6.522, 4.073, 8.002], [7.016, 1.912, 6.389], [3.622, 9.763, 9.107], [6.17, 6.789, 8.049], [8.876, 7.9, 12.741], [5.922, 2.996, 6.911], [5.887, 7.631, 6.675], [6.842, 0.673, 10.256], [8.675, 8.676, 7.023], [3.364, 5.894, 11.663], [8.685, 10.321, 7.072], [3.221, 0.158, 11.849], [0.257, 4.085, 6.214], [2.465, 3.141, 6.839], [6.507, 0.379, 19.73], [2.119, 8.528, 7.357], [7.323, 1.287, 8.838], [10.026, 3.853, 7.668], [3.101, 0.407, 6.771], [5.366, 3.873, 5.651], [4.078, 4.645, 10.941], [0.922, 7.451, 7.42], [1.182, 3.237, 15.884], [10.296, 3.963, 15.476], [9.201, 5.213, 8.068], [8.289, 6.631, 11.938], [5.335, 5.213, 10.081], [3.167, 1.871, 7.519], [7.318, 8.254, 6.185], [9.772, 2.414, 23.22], [8.417, 9.418, 24.681], [3.166, 5.914, 24.691], [8.416, 5.914, 24.682], [9.784, 5.913, 23.214], [7.115, 4.162, 24.32], [9.784, 9.415, 23.212], [8.766, 7.713, 19.293], [0.004, 5.789, 17.699], [5.44, 7.467, 18.133], [1.87, 7.664, 24.321], [7.121, 7.665, 24.312], [7.789, 8.852, 15.116], [8.358, 0.678, 22.731], [5.967, 2.416, 24.749], [6.403, 7.705, 15.962], [2.743, 7.632, 20.615], [3.108, 4.156, 22.74], [1.681, 9.462, 20.925], [1.862, 0.666, 24.328], [0.915, 7.546, 19.585], [1.289, 1.214, 19.577], [10.401, 8.972, 14.538], [6.485, 1.608, 13.836], [3.396, 7.195, 17.357], [0.714, 2.414, 24.75], [5.637, 4.162, 22.936], [8.537, 4.043, 20.47], [5.475, 2.166, 19.418], [4.532, 5.914, 23.218], [0.388, 4.162, 22.938], [5.976, 5.919, 24.74], [4.097, 0.671, 19.016], [0.968, 2.305, 17.204], [3.121, 7.666, 22.736], [5.636, 0.668, 22.936], [4.52, 2.416, 23.227], [4.584, 3.366, 14.964], [2.907, 0.504, 20.656], [2.397, 4.225, 16.302], [5.978, 9.413, 24.742], [7.048, 2.642, 20.593], [5.647, 7.666, 22.924], [4.421, 6.165, 21.1], [7.115, 0.667, 24.319], [9.503, 2.359, 21.188], [4.532, 9.416, 23.22], [3.422, 4.511, 20.594], [3.158, 2.417, 24.709], [0.714, 5.517, 19.506], [8.359, 4.155, 22.732], [8.239, 0.814, 20.651], [0.725, 5.918, 24.745], [9.547, 6.592, 15.435], [3.166, 9.417, 24.692], [2.007, 3.702, 19.335], [0.388, 0.669, 22.937], [3.107, 0.678, 22.741], [8.955, 5.053, 16.755], [10.13, 3.567, 19.133], [1.863, 4.161, 24.327], [8.408, 2.416, 24.7], [7.163, 5.905, 20.471], [0.399, 7.665, 22.927], [9.7, 5.687, 20.97], [8.372, 7.666, 22.727], [5.278, 9.376, 19.074], [6.254, 5.628, 18.655], [3.3, 8.661, 18.741], [0.724, 9.412, 24.743], [4.995, 4.18, 19.23], [4.247, 9.396, 21.036], [5.762, 1.036, 15.922], [0.106, 7.838, 15.896], [5.871, 2.262, 17.454], [7.408, 6.374, 17.055], [7.859, 4.399, 18.496], [10.073, 8.753, 17.165], [8.763, 2.585, 13.37], [4.684, 8.7, 11.08], [6.624, 8.443, 20.468], [9.219, 9.454, 21.126], [5.976, 9.775, 17.113], [7.57, 1.542, 11.392], [6.633, 4.351, 13.924], [0.044, 9.452, 19.271], [1.894, 5.79, 21.179], [10.41, 3.761, 12.999], [3.869, 9.027, 13.695], [7.988, 7.545, 20.709], [7.56, 3.946, 15.588], [1.783, 7.483, 16.174], [4.616, 3.623, 12.089], [2.882, 6.064, 18.931], [6.321, 6.322, 14.475], [3.407, 2.08, 13.144], [4.06, 2.421, 21.019]]}, "structure_after_r2SCAN": {"cell_angstrom": [10.5, 10.5, 30.0], "elements": "O Si O O O O Si O O O Si O O O Si O O Si O Si O Si O O O Si O Si Si O Si Si O O O O Si O O O O O Si O O O O O Si Si Si Si O O O O O O O O Si O O Si Si Si O O Si O Si O Hf O O O Hf Hf Hf O O O Hf Hf O O O Hf Hf O O Hf O O O O Hf O O Hf Hf Hf O O O O O O Hf O Hf O O O O O Hf O Hf Hf O Hf O Hf O O O O O O Hf O Hf O O O O O Hf Hf O O O O Ce V O O O O O O O O O O Ce Ce O Ce Ce V O O O O O Ce O", "tags": "1010111101100101101110101000101111011100001000010010101001000001011011002222222111221221121211111221122211222111212121212121212122112212121112111111111111111111111111111", "positions_angstrom": [[7.12, 9.656, 10.523], [9.276, 6.598, 8.967], [1.469, 2.729, 14.432], [2.996, 5.014, 5.25], [3.792, 0.82, 14.33], [3.141, 5.336, 13.962], [7.982, 1.331, 13.052], [2.527, 7.826, 13.076], [1.563, 6.036, 6.981], [6.71, 7.221, 11.525], [2.449, 6.255, 12.779], [9.256, 2.443, 7.534], [2.486, 1.594, 8.974], [6.123, 9.401, 13.064], [8.118, 1.306, 7.423], [8.873, 10.517, 13.245], [0.924, 5.726, 12.588], [5.619, 5.34, 8.521], [5.206, 0.898, 10.383], [4.071, 10.246, 10.533], [8.236, 5.393, 12.744], [3.418, 9.474, 7.504], [4.52, 8.625, 15.579], [8.483, 7.932, 8.448], [9.626, 0.883, 18.803], [4.455, 5.193, 5.953], [5.246, 6.572, 5.59], [1.819, 4.564, 6.317], [6.268, 8.767, 11.588], [4.248, 5.209, 7.611], [1.114, 2.816, 18.804], [1.823, 2.934, 9.759], [4.485, 5.885, 16.23], [1.476, 2.72, 11.343], [0.328, 7.123, 8.913], [8.899, 6.281, 10.476], [9.103, 9.026, 13.848], [3.065, 3.992, 9.759], [0.644, 3.569, 8.822], [4.739, 2.2, 7.667], [10.146, 8.079, 6.539], [4.772, 8.794, 6.928], [3.641, 4.783, 15.434], [6.522, 4.073, 8.002], [7.016, 1.912, 6.389], [3.622, 9.763, 9.107], [6.17, 6.789, 8.049], [8.934, 8.008, 12.572], [5.922, 2.996, 6.911], [5.887, 7.631, 6.675], [6.822, 0.742, 10.272], [8.675, 8.676, 7.023], [3.327, 5.979, 11.45], [8.685, 10.321, 7.072], [3.111, 0.241, 11.743], [0.257, 4.085, 6.214], [2.465, 3.141, 6.839], [6.834, 0.646, 19.593], [2.119, 8.528, 7.357], [7.323, 1.287, 8.838], [10.026, 3.853, 7.668], [3.101, 0.407, 6.771], [5.366, 3.873, 5.651], [4.043, 4.677, 10.844], [0.922, 7.451, 7.42], [1.248, 3.205, 15.984], [10.284, 3.883, 15.866], [9.201, 5.213, 8.068], [8.233, 6.754, 11.862], [5.368, 5.199, 10.081], [3.167, 1.871, 7.519], [7.318, 8.254, 6.185], [10.241, 2.708, 23.008], [8.886, 9.712, 24.468], [3.635, 6.208, 24.478], [8.886, 6.208, 24.47], [10.254, 6.207, 23.001], [7.584, 4.455, 24.107], [10.253, 9.709, 22.999], [9.257, 7.876, 19.147], [0.145, 6.282, 17.509], [5.51, 7.722, 17.96], [2.339, 7.958, 24.108], [7.591, 7.958, 24.099], [8.068, 8.837, 15.064], [8.827, 0.972, 22.518], [6.436, 2.71, 24.536], [6.551, 7.986, 15.96], [3.088, 7.997, 20.426], [3.577, 4.45, 22.527], [2.058, 9.765, 20.798], [2.331, 0.96, 24.115], [1.294, 7.866, 19.414], [1.589, 1.509, 19.637], [10.612, 8.789, 14.419], [6.813, 1.595, 14.151], [3.55, 7.504, 17.154], [1.183, 2.708, 24.537], [6.106, 4.456, 22.723], [8.907, 4.378, 20.373], [5.917, 2.515, 19.207], [5.001, 6.208, 23.005], [0.858, 4.456, 22.725], [6.446, 6.213, 24.528], [4.467, 1.053, 18.714], [1.3, 2.225, 17.26], [3.59, 7.96, 22.524], [6.105, 0.962, 22.723], [4.989, 2.71, 23.014], [4.567, 3.496, 14.999], [3.318, 0.812, 20.462], [2.364, 4.329, 16.311], [6.447, 9.707, 24.529], [7.436, 2.909, 20.475], [6.116, 7.96, 22.711], [4.972, 6.426, 20.709], [7.584, 0.961, 24.107], [9.946, 2.676, 20.948], [5.001, 9.71, 23.007], [3.756, 4.782, 20.366], [3.627, 2.711, 24.496], [1.07, 5.861, 19.256], [8.828, 4.449, 22.519], [8.592, 1.139, 20.453], [1.194, 6.212, 24.532], [9.7, 6.457, 15.211], [3.635, 9.711, 24.479], [2.199, 3.962, 19.288], [0.857, 0.962, 22.724], [3.576, 0.972, 22.529], [9.005, 5.265, 16.883], [10.354, 3.911, 18.749], [2.333, 4.455, 24.114], [8.878, 2.71, 24.487], [7.722, 6.253, 20.649], [0.868, 7.959, 22.715], [10.242, 5.885, 20.793], [8.841, 7.96, 22.514], [5.561, 9.697, 18.824], [6.451, 6.182, 19.02], [3.505, 9.053, 18.526], [1.193, 9.706, 24.531], [5.327, 4.514, 19.013], [4.639, 9.702, 20.798], [5.524, 1.322, 15.891], [0.274, 7.698, 15.889], [6.404, 2.468, 17.268], [7.532, 6.696, 17.135], [7.953, 4.782, 18.604], [10.46, 8.931, 16.986], [9.027, 2.588, 13.189], [4.683, 8.836, 11.149], [6.952, 8.565, 19.956], [9.482, 9.693, 20.878], [6.27, 10.037, 16.911], [7.457, 1.532, 11.515], [6.367, 4.793, 14.026], [0.437, 9.776, 19.023], [2.353, 6.137, 20.981], [10.103, 4.358, 13.607], [3.967, 9.228, 13.597], [8.428, 7.976, 20.525], [7.757, 4.398, 15.405], [1.96, 7.421, 15.873], [4.458, 3.653, 12.036], [3.149, 6.301, 18.697], [6.215, 6.777, 14.385], [3.019, 2.208, 12.875], [4.453, 2.71, 20.793]]}, "run_times": ["melt and quench of 2 cells with the learned potential PET-MAD, 64 runs (169 atoms): 2,076 to 7,426 s each on 4 vCPUs (AMD EPYC, Intel Xeon).", "r²SCAN relaxation, 126 runs (169 atoms): 527 to 4,284 s each on 16 vCPUs (AMD EPYC, Intel Xeon).", "HSE06 single point, 4 runs (169 atoms): 1,064 to 1,341 s each on 16 vCPUs (AMD EPYC, Intel Xeon).", "r²SCAN relaxation, with no result as it passed its time limit: 21,604 s on 16 vCPUs (Intel Xeon)."]}